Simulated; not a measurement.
{"formula": "Y4RuCu", "space_group": "C2/c", "property": "Bader charges", "method": {"name": "r²SCAN, with Bader's analysis of the density", "program": "our DFT code", "known_error": "In our tests on over 100 crystals, our DFT code's and VASP's mean charges of an element differed by 0.01 e in the median, and by about 0.3 e at most, in perchlorates, where our DFT code's match a calculation with all the electrons."}, "notes": ["Sites are numbered by element in the order of the structure's list, and are given only where an element's atoms differ by 0.05 e or more.", "A Bader charge is not an oxidation state: in a salt it's usually smaller, and in an alloy it also counts how the atoms share the space.", "Our own script averages the atoms' charges, and gives any maximum of the density on a bond between two like atoms of a non-metal or metalloid to those atoms.", "Electrons between the atoms, as in an electride, count as an atom's unless the density has a maximum there."], "structure": {"cell": {"a": 8.243, "b": 12.165, "c": 6.274, "beta": 103.79}, "sites": [["Y", "8f", 0.1004, 0.1732, 0.0302], ["Y", "8f", 0.1963, 0.4216, 0.4326], ["Ru", "4e", 0, 0.0028, 0.25], ["Cu", "4e", 0, 0.6298, 0.25]], "relaxed_in": "r²SCAN", "starting_structure": "a calculated one from the Alexandria database"}, "values": {"mean_charges_e": {"Y": 1.18, "Ru": -2.44, "Cu": -2.28}, "charges_of_unlike_sites_e": {"Y1": 1.05, "Y2": 1.3}, "mean_basin_volumes_Å3": {"Y": 21.3, "Ru": 31.6, "Cu": 36.1}}, "ground_state": {"method": "r²SCAN", "program": "our DFT code", "energy_above_hull_meV_per_atom": 51, "magnetic_order": "none"}, "run_times": {"this_property": ["Our DFT code, r²SCAN single point with Bader charges (12 atoms, 288 k-points): 24 s on 16 vCPUs (Intel Xeon)."]}}